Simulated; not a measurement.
{"formula": "C6H2K2N2O4", "space_group": "Pnma", "property": "effective masses", "method": {"name": "r²SCAN+rVV10 without spin–orbit coupling or phonons, as the bare bands' conductivity masses, averaged over each edge's carriers at 300 K", "program": "The DFT code and BoltzTraP2 26.3.1", "known_error": "We have no test on bands as narrow as its holes', whose masses depend strongly on the functional, and whose real carriers often hop as small polarons, while in our tests the electrons' masses of 12 semiconductors were 8% off HSE06's."}, "notes": ["A carrier's mass is the harmonic mean over directions.", "The distance to the next band is the least at one k-point, among the states within 0.1 eV of the edge.", "The remaining notes are on the crystal's structure and ground state.", "The gap in r²SCAN+rVV10 is typically 20 to 30% too narrow, by our tests."], "values": {"electron_mass_mₑ": 2.1, "electron_masses_by_direction_mₑ": {"along c": 1.8, "along a": 2.0, "along b": 2.7}, "electron_density_of_states_mass_mₑ": 1.9, "effective_density_of_conduction_states_at_300_K_per_cm3": 6.6e+19, "conduction_bottom_at": "Γ", "distance_to_the_next_conduction_band_eV": 0.0, "hole_mass_mₑ": 8.1, "hole_masses_by_direction_mₑ": {"along b": 3.7, "along c": 14, "along a": 40}, "hole_density_of_states_mass_mₑ": 8.5, "effective_density_of_valence_states_at_300_K_per_cm3": 6.2e+20, "valence_top_at": "Γ", "distance_to_the_next_valence_band_eV": 0.0}, "structure": {"cell": {"a": 6.587, "b": 18.138, "c": 6.279}, "sites": [["K", "8d", 0.0065, 0.0599, 0.2485], ["C", "4c", 0.2188, 0.25, 0.7754], ["C", "4c", 0.3076, 0.25, 0.1869], ["C", "8d", 0.2439, 0.1104, 0.77], ["C", "8d", 0.2531, 0.6845, 0.3855], ["O", "8d", 0.2441, 0.0534, 0.8847], ["O", "8d", 0.2458, 0.1133, 0.5711], ["N", "8d", 0.2103, 0.6844, 0.5939], ["H", "4c", 0.1819, 0.25, 0.6081], ["H", "4c", 0.3439, 0.25, 0.3556]], "relaxed_in": "r²SCAN+rVV10", "starting_structure": "a measured one from the Crystallography Open Database"}, "ground_state": {"method": "r²SCAN+rVV10", "program": "dft", "energy_above_hull_meV_per_atom": 158, "magnetic_order": "none"}, "run_times": {"this_property": ["r²SCAN+rVV10 single point with band energies, 7 runs (64 atoms, 12 k-points): from 8 s (bands at 1 k-point) to 92 s (bands at 320 k-points) on 16 vCPUs (AMD EPYC), summing to 4.8 min.", "BoltzTraP2, band interpolation and Boltzmann transport (64 atoms, 16 bands, 205 irreducible k-points): 9 s on 4 vCPUs (AMD EPYC).", "Together these used 78 vCPU-minutes."]}}